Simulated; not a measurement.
{"step": "N2H4* → NH2NH* + H*", "covered_by": "(Cp)*, 2 in the cell, or 1.3 a nm²", "abbreviations": {"Cp": "cyclopentadienyl, C5H5"}, "face": "Rh(111)", "about": "Part of a network of reactions for the thermal atomic layer deposition of Rh on itself. The slab was cut from the crystal at rev-vdW-DF2's lattice (a = 3.811 Å), and is 6.6 Å thick, with its lowest 50% of atoms held. In rev-vdW-DF2's tests of this slab with Cl, CO and an adatom, a finer k-mesh than the energies' moved an energy of adsorption by up to 0.01 eV (0.6%), a wider cell (where the site was the same) by 0.04 eV (2.1%), and more held layers by 0.06 eV (3.0%), where the percentages are of those energies' mean size. The clean slab has no moment in rev-vdW-DF2, but r²SCAN+rVV10 has a magnetic state that is 3 meV an atom lower, which isn't used.", "method": "Plane-wave PAW DFT in our DFT code. rev-vdW-DF2 made the structures and vibrations, from starts that learned potentials proposed, and r²SCAN+rVV10, optB88-vdW and RPBE are single points on those structures. optB88-vdW is close kin to rev-vdW-DF2, so their agreement shows little. RPBE has no dispersion, so it binds large fragments too weakly, to the slab and to each other. A star marks what is adsorbed. Energies are electronic, with no zero-point energy unless they say so. PET-MAD ran with D3 dispersion. The slab is Rh100, with its lowest 50 atoms held, in a cell of 1.57 nm² by 22.5 Å, with a dipole correction. Its k-mesh is 2×2 shifted for structures and 3×3 for energies, which are extrapolated from a Gaussian smearing of 0.2 eV. Each energy had a search for lower electronic states. rev-vdW-DF2's also tested for a magnet, and the other methods have spin only where it found one. In a bond or a structure the slab's atoms are marked (s) and the layer's (l), and z is from the slab's highest atom under the layer alone. Atoms count as bonded within 1.22 times the sum of their covalent radii plus 0.1 Å, and hollows of different stacking aren't told apart. Wavenumbers are with the slab held still, so by the reduced mass the stretch of a bond to one of its atoms is too low, by up to about half where that atom is much the lighter. The layer is held still too, so the stretch of a heavy atom's bond to one of its light atoms can be several times too low. The layer's copies are spectators, and whatever the equation names is added to them. Every structure has that same count, which stay whole on the slab but are arranged anew, and its energy is taken against the layer alone, as its own search arranged it, which needn't be the lowest way. What is added can squeeze the spectators into the rest of a small cell, which can cost more than on a wide face at this coverage. Only a metal atom that is added, bare or in a complex, may bond to spectators, and not if one of its ligands is their like. Any other bond to one counts as another species, and so as another step. Whether such a layer would form, or last at a process's temperature, isn't tested here. Each reactant and product is at its lowest found, in a cell of its own with the whole layer.", "the_layer_alone_in_rev-vdW-DF2": {"copies_by_their_bonds": {"C to 1 Rh (×5)": 2}}, "search": "The learned potential PET-MAD began 18 scans and 40 guesses with the bonds half made, tried tops in 64 further arrangements of the spectators, and refined the lowest. DFT tried 3 of its lowest paths, and a lower one may exist. Moves between sites, of the spectators too, are taken to be faster than the step.", "known_errors": ["Against 15 barriers of small molecules on Ru, Rh, Ir and NiAl, derived from measurements (three are those of functionals that match molecular beams, one of them RPBE), the mean absolute error was 0.41 eV (46% of the mean size) in rev-vdW-DF2, 0.50 (55%) in r²SCAN+rVV10, 0.35 (39%) in optB88-vdW and 0.16 (18%) in RPBE. On average rev-vdW-DF2 put the 7 from the gas 0.56 eV (77%) too low, the 5 splittings on the surface 0.29 eV (31%) too low and the 3 recombinations 0.28 eV (22%) too high. In rev-vdW-DF2, 29 differences between them of over 0.2 eV (0.87 on average) were 58% off, and 86% had the right sign. So rev-vdW-DF2 missed our pass mark (0.2 eV and 25%, with differences under 50% off and 85% right in sign). RPBE met it. Trends between faces are barely tested. No measured case had a halogen, a precursor or a large ligand, or was on Mo or a silicide.", "That check is of clean faces. Among spectators only two values were checked, water's binding among O on Ru and CO's barrier to burning among O on Rh (with 0.44 of a layer, against the measured 0.5), and the mean absolute error was 0.18 eV (20% of the mean size) in rev-vdW-DF2, 0.33 (37%) in r²SCAN+rVV10, 0.18 (21%) in optB88-vdW and 0.27 (30%) in RPBE. These are too few for a pass.", "A lower arrangement may exist. A fragment that is no step's reactant has seldom had such a start.", "Of 161 random states and tops on covered faces, a search twice as long from another seed found one lower by over 0.1 eV for 29 (18%), by 1.12 eV at most, and only a higher one for 25. It found one for 1 of the 2 that had none.", "In 14 random cases with no spin in the narrower cells, VASP's r²SCAN+rVV10 gave the saddles' heights over their two ends within 0.008 eV of this program's on average (1.0% of their mean size), and 0.04 eV at worst."], "outcome": "The top is a saddle that was converged on DFT's forces, with a negative curvature along its mode. DFT relaxations from its two sides gave the structures before and after it. Those could stop at 0.05 eV/Å, so either may be a shelf and no true minimum.", "top_above_the_reactants_eV": {"covered": {"rev-vdW-DF2": 0.74, "r²SCAN+rVV10": 0.77, "optB88-vdW": 0.76, "RPBE": 0.78, "range": "0.04 eV, 5% of their mean size (0.03 eV without RPBE)"}, "clean": {"rev-vdW-DF2": 0.83, "r²SCAN+rVV10": 0.88, "optB88-vdW": 0.86, "RPBE": 0.88}}, "top_above_the_free_molecule_eV": {"covered": {"rev-vdW-DF2": -0.55, "r²SCAN+rVV10": -0.71, "optB88-vdW": -0.5, "RPBE": 0.46, "range": "1.17 eV, 211% of their mean size (0.21 eV without RPBE)", "signs": "differ, but only by RPBE's"}, "clean": {"rev-vdW-DF2": -0.73, "r²SCAN+rVV10": -0.88, "optB88-vdW": -0.66, "RPBE": 0.28}}, "top_above_the_products_eV": {"covered": {"rev-vdW-DF2": 1.19, "r²SCAN+rVV10": 1.32, "optB88-vdW": 1.15, "RPBE": 1.07, "range": "0.25 eV, 21% of their mean size (0.17 eV without RPBE)"}, "clean": {"rev-vdW-DF2": 1.24, "r²SCAN+rVV10": 1.38, "optB88-vdW": 1.21, "RPBE": 1.16}}, "reaction_energy_eV": {"covered": {"rev-vdW-DF2": -0.46, "r²SCAN+rVV10": -0.55, "optB88-vdW": -0.39, "RPBE": -0.29, "range": "0.26 eV, 62% of their mean size (0.16 eV without RPBE)", "signs": "agree"}, "clean": {"rev-vdW-DF2": -0.4, "r²SCAN+rVV10": -0.5, "optB88-vdW": -0.35, "RPBE": -0.28}}, "rise_of_the_top_from_the_clean_face_eV": {"rev-vdW-DF2": 0.17, "r²SCAN+rVV10": 0.18, "optB88-vdW": 0.17, "RPBE": 0.18, "range": "0.01 eV, 6% of their mean size (0.01 eV without RPBE)", "signs": "agree"}, "rates": {"about": "By transition-state theory, at kT/h over the highest in free energy of the top and the two sides, with no tunnelling, diffusion or count of equivalent paths. Where two fragments meet, a constant is per site, and is to be multiplied by both coverages. The adsorbate's atoms vibrate harmonically on a rigid slab, with imaginary modes and those under 50 cm⁻¹ raised to that, which understates the entropy of what is loosely bound. They leave out the layer's own vibrations and the entropy of its arrangements.", "°C": [200, 300, 400], "forward": {"rev-vdW-DF2_zero_point_change_to_the_top_eV": -0.22, "rev-vdW-DF2_prefactor_over_the_top_at_300_°C_per_s": "4.2e+12", "log10_rate_constant_per_s": {"rev-vdW-DF2": [7.0, 8.1, 8.8], "r²SCAN+rVV10": [6.6, 7.7, 8.5], "optB88-vdW": [6.8, 7.9, 8.6], "RPBE": [6.6, 7.7, 8.5], "range": [0.4, 0.4, 0.3], "range_without_RPBE": [0.4, 0.4, 0.3]}}, "backward": {"rev-vdW-DF2_zero_point_change_to_the_top_eV": -0.07, "rev-vdW-DF2_prefactor_over_the_top_at_300_°C_per_s": "1.9e+13", "log10_rate_constant_per_s": {"rev-vdW-DF2": [1.2, 3.4, 4.9], "r²SCAN+rVV10": [-0.2, 2.2, 3.9], "optB88-vdW": [1.6, 3.7, 5.2], "RPBE": [2.5, 4.5, 5.8], "range": [2.7, 2.3, 1.9], "range_without_RPBE": [1.8, 1.5, 1.3]}}, "from_the_gas": {"about": "Of an ideal gas that is trapped at every collision, and then either leaves or takes this step, on 15 sites a nm². It assumes a free way to where the path begins, which may be a ready hole in the layer, so the real chance may be orders of magnitude lower.", "collisions_per_site_and_s_at_10_Pa": [14000.0, 13000.0, 12000.0], "log10_chance_per_collision_if_the_way_in_is_free": {"rev-vdW-DF2": [0.0, 0.0, 0.0], "r²SCAN+rVV10": [0.0, 0.0, 0.0], "optB88-vdW": [0.0, 0.0, -0.1], "RPBE": [-7.8, -7.2, -6.6], "range": [7.8, 7.2, 6.6], "range_without_RPBE": [0.0, 0.0, 0.1]}}}, "in_rev-vdW-DF2": {"apart": {"N2H4*": "N to 1 Rh (×2)", "H*": "H to 3 Rh", "NH2NH*": "N to 2 Rh; N to 1 Rh"}, "along_the_path": {"before": {"eV_against_the_top_on_the_structures_mesh": -0.77, "parting_N1–H2_Å": 1.03, "bonded": "N to 1 Rh (×2)"}, "top": {"eV_against_the_top_on_the_structures_mesh": 0.0, "parting_N1–H2_Å": 1.55, "bonded": "N to 1 Rh (×2); H to 1 Rh"}, "after": {"eV_against_the_top_on_the_structures_mesh": -0.79, "parting_N1–H2_Å": 3.6, "bonded": "N to 1 Rh (×2); H to 3 Rh"}}, "at_the_top": {"bonds_to_the_slab_Å": {"N1–Rh(s)": [2.06], "H2–Rh(s)": [1.69], "N4–Rh(s)": [2.12]}, "own_bonds_Å": {"N1–H3": 1.03, "N1–N4": 1.44, "N4–H5": 1.03, "N4–H6": 1.03}, "bader_charge_e": -0.03, "bader_charges_e": {"N1": -0.61, "H2": 0.13, "H3": 0.35, "N4": -0.66, "H5": 0.38, "H6": 0.38}, "work_function_eV": {"the_layer_alone": 4.38, "with_it": 3.89}, "wavenumbers_cm-1": "841i 140 193 281 378 444 538 593 676 871 1029 1147 1161 1277 1534 3268 3287 3361", "to_the_nearest_spectators_Å": ["H3–H(l) 3.86", "H6–H(l) 4.20"], "structure_Å": "N1 0.00 0.00 1.86; H2 -1.31 -0.64 1.34; H3 0.65 -0.23 2.63; N4 -0.42 1.38 1.93; H5 0.31 1.99 2.32; H6 -1.30 1.47 2.46; Rh(s) 0.58 -0.41 -0.07; Rh(s) -2.15 -0.49 -0.12; Rh(s) -0.76 1.90 -0.10; H(l) 4.50 -0.38 2.38; H(l) -3.70 4.91 2.44"}}, "notes": ["Some of the clean face's values are from a cell of another width."], "doubts": ["The barrier to getting through the layer from the gas has no estimate here, and may be what limits this step."], "run_times": ["a search for a fragment's layers with the learned potential PET-MAD (160 atoms): 1,438 s on 16 vCPUs (AMD EPYC).", "anneals by molecular dynamics, and relaxations with a learned potential, and not DFT (120 atoms): 133 s on one shared H100.", "relaxations with a learned potential, and not DFT (120 atoms): 1 s on one shared H100.", "rev-vdW-DF2 relaxation of a slab in our DFT code, 4 runs (120 atoms): 124 to 197 s each on 16 vCPUs (AMD EPYC).", "rev-vdW-DF2 single point on a slab in our DFT code, with a search for lower electronic states, 4 runs (120 to 126 atoms): 63 to 3,176 s each on 16 vCPUs (AMD EPYC, Intel Xeon).", "a search for a fragment's poses with the learned potential PET-MAD (106 atoms): 312 s on 16 vCPUs (AMD EPYC).", "a search for a step's saddles with the learned potential PET-MAD, 2 runs (106 to 126 atoms): 1,685 to 2,065 s each on 16 vCPUs (AMD EPYC, Intel Xeon).", "a search for a fragment's poses among spectators with the learned potential PET-MAD (126 atoms): 333 s on 16 vCPUs (AMD EPYC).", "rev-vdW-DF2 search for a saddle and its ends in our DFT code, with the learned potential PET-MAD choosing the steps (126 atoms): 2,196 s on 16 vCPUs (AMD EPYC).", "r²SCAN+rVV10 single point on a slab in our DFT code, with a search for lower electronic states, 2 runs (120 to 126 atoms): 329 to 813 s each on 16 vCPUs (AMD EPYC, Intel Xeon).", "optB88-vdW single point on a slab in our DFT code, with a search for lower electronic states, 2 runs (120 to 126 atoms): 107 to 145 s each on 16 vCPUs (AMD EPYC).", "RPBE single point on a slab in our DFT code, with a search for lower electronic states, 2 runs (120 to 126 atoms): 88 to 152 s each on 16 vCPUs (AMD EPYC, Intel Xeon).", "rev-vdW-DF2 force constants of an adsorbate by finite differences in our DFT code (126 atoms): 1,381 s on 16 vCPUs (AMD EPYC)."]}